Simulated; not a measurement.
{"formula": "YSi3N5", "space_group": "P2_12_12_1", "property": "point defect", "of": {"defect": "Si vacancy", "site": ["Si", "4a", 0.0412, 0.9634, 0.0399]}, "method": {"name": "r²SCAN supercell at one k-point, searched from several starting structures in PBEsol, corrected for its size, and set against HSE06's band edges", "program": "VASP 6.6.1, with our DFT code for the band edges and the permittivity, and pydefect 0.10.1 for the correction"}, "notes": ["Only the nearest neighbours are listed, so longer bonds may be left out.", "The remaining notes are on the crystal's structure and ground state.", "The gap in r²SCAN is typically 20 to 30% too narrow, by our tests."], "caution": "Some of these results are doubtful; see the notes after them.", "values": {"stable_charges": null, "transition_levels": null, "formation_energy_with_fermi_level_at_valence_band_top_eV": null, "formation_energy_with_fermi_level_in_mid_gap_eV": null}, "structure": {"cell": {"a": 4.715, "b": 7.74, "c": 11.158}, "sites": [["Y", "4a", 0.0034, 0.0536, 0.3201], ["Si", "4a", 0.0039, 0.7914, 0.5824], ["Si", "4a", 0.0318, 0.6626, 0.8354], ["Si", "4a", 0.0412, 0.9634, 0.0399], ["N", "4a", 0.0782, 0.8431, 0.9163], ["N", "4a", 0.1812, 0.8819, 0.1693], ["N", "4a", 0.183, 0.7045, 0.6994], ["N", "4a", 0.2048, 0.4782, 0.9002], ["N", "4a", 0.2275, 0.1452, 0.9839]], "relaxed_in": "r²SCAN", "starting_structure": "a guess, made by putting other elements into another crystal's structure, and relaxing or resizing it with learned potentials"}, "ground_state": {"method": "r²SCAN", "program": "our DFT code", "energy_above_hull_meV_per_atom": 31, "magnetic_order": "none"}, "notes_on_the_results": {"notes": ["Charges from +4 to −4 were calculated, in a supercell of 72 atoms whose images lie 9.1 Å apart. There, at one mean-value k-point, away from Γ, VASP relaxed 68 defect structures with PBEsol, and then, with r²SCAN, the best at each charge that the defect held. A relaxation stops, often at its first step in the second functional, once it is predicted to gain under 4 meV more in the first or 8 meV in the second, and that gain is counted. One that runs out of steps may have up to 50 meV left. The size correction (after Kumagai and Oba) uses a static permittivity of 12.4 to 17.3 by axis. Of three sites it is on the one that is lowest at a charge of −4, by 0.60 and 1.47 eV in PBEsol. Its other charges were started only there, and on another site its levels may differ.", "The band edges are HSE06's, by our DFT code, 5.1 eV apart. Aligned by the mean electrostatic potential, HSE06's valence-band top lies 0.61 eV below r²SCAN's, and its conduction-band bottom 0.21 eV above r²SCAN's, whose gap is 4.33 eV with the supercell's settings. Unless it is said below, a deep level stays put while those edges move, so its depth changes by that edge's shift.", "The defect's levels aren't settled, since at a charge of +4 and +3 the whole cell rearranged. Started from the same rearrangement, the perfect supercell gains nothing that matters in PBEsol, so the rearrangement is the defect's own, and reaches too far for this cell.", "The study goes on without counting those runs of the defect, so none of the numbers below is settled. That leaves no calculated state at a charge of +3, though one there may be stable. It may lie far lower, so any formation energy below may be far too high, and any charge beyond those that were calculated is a guess. As the Fermi level rises through the gap, the defect's charge goes from +2 to 0, then −1, then −2, then −4. (+2/0) lies 1.54 eV above the valence-band top and 3.60 eV below the conduction-band bottom. It takes more than one electron at once (negative U), and there the charge +1 lies 0.36 eV higher. (0/−1) lies 2.05 eV above the valence-band top and 3.09 eV below the conduction-band bottom. (−1/−2) lies 2.61 eV above the valence-band top and 2.53 eV below the conduction-band bottom. (−2/−4) lies 2.88 eV above the valence-band top and 2.26 eV below the conduction-band bottom. It takes more than one electron at once (negative U), and there the charge −3 lies 0.21 eV higher.", "At a charge of −4, its 4 nearest N (at first 1.67 to 1.78 Å away) move about 0.35 Å outwards. At a charge of −2, its 4 nearest N (at first 1.67 to 1.78 Å away) move by up to 0.3 Å outwards and 0.2 Å inwards, and two N have formed a bond of 1.45 Å. At a charge of −1, with one unpaired electron and 78% of the atoms' spin on two N, one N atom nearby moves 1.1 Å, and then has 1 N at 1.35 Å, while 2 other N atoms move 0.8 to 0.9 Å. At a charge of 0, one N atom nearby moves 1.3 Å, and then has 1 N at 1.27 Å, while 2 other N atoms move 0.7 to 1.0 Å. At a charge of +2, one N atom nearby moves 2.6 Å, into the empty site, and then has 2 N at 1.27 to 1.36 Å.", "Formation energy, not settled: 5.39 eV with the Fermi level in mid-gap (2.83 eV at the valence-band top and −4.24 eV at the conduction-band bottom), under the conditions of growth that favour the defect most, with a chemical potential, counted from the element at 0 K, of −1.62 eV for Si, in equilibrium with N₂ gas at 1000 K and 1 bar and solid Si₃N₄ from the Materials Project. Under the conditions that favour it least, it costs 1.62 eV more. Where the energy is below zero, the defect would form until it had moved the Fermi level. These energies put the crystal 31 meV per atom above its competing phases of other formulas, so it is taken as level with them, which narrows the chemical potentials' range or fixes them.", "At a charge of −2 the defect can capture a hole from the valence-band top, which frees 2.61 eV. Its luminescence isn't settled, since its levels aren't, so these numbers are only for information. The atoms then move, by 3.4 amu^½ Å in mass-weighted distance, and give 0.87 eV to phonons, so the emission peaks at 1.74 eV. Of that relaxation, 0.26 eV is the correction for the cell's size, mostly for the ions' polarisation beyond it. The motion and its forces are only those within the cell. By the forces that set off that motion, the phonons' mean energy is 89 meV, and so the Huang–Rhys factor is 9.8. That makes the band 0.66 eV wide at half its height in the cold, and 0.68 eV at 300 K. The two states' parabolas cross 0.87 eV up, which is the classical barrier to capture without light. Any error in HSE06's gap passes into these energies.", "At a charge of +4, +3 and +2 at least one starting structure didn't settle, or rearranged the whole cell, and is left out. At a charge of −2 or above, the vacancy's holes can bond the anions around it in many ways. So further starting structures brought those anions together, or moved one towards the empty site. The most promising new structures, if any, were also relaxed in r²SCAN, and count where it finds them clearly lower. A still lower one isn't ruled out.", "These further numbers aren't settled. States at a charge of +4 and +3 aren't counted, since the whole cell rearranged. If they are counted, then by r²SCAN's own states, at +4, +3, +2, +1, 0, −1, −2, −3 and −4, (+4/+3) lies 0.02 eV above the valence-band top, and (+3/+2) lies 1.36 eV above the valence-band top."], "on_the_method": {"known_error": "This sort of defect wasn't checked systematically, but donors' levels deeper than 0.1 eV were 0.4 eV from measured ones on average, and anion vacancies' 0.6 eV; formation energies were 0.5 eV off for Schottky and Frenkel pairs, nearly all in halides, and a like calculation of neutral oxygen vacancies was 0.8 eV off."}}, "run_times": {"this_property": ["Our DFT code, r²SCAN single point (36 atoms, 30 k-points): 22 s on 4 vCPUs (AMD EPYC).", "Our DFT code, HSE06 single point with band energies (36 atoms, 18 k-points, bands at 6 k-points): 3.4 min on 16 vCPUs (AMD EPYC).", "Our DFT code, r²SCAN single point with band energies (36 atoms, 72 k-points, bands at 4 k-points): 16 s on 16 vCPUs (AMD EPYC).", "Our DFT code, r²SCAN DFPT Γ-point phonons, permittivity and Born charges with their ground state (36 atoms, 30 k-points, further k-points of its own for the field's response): 2.4 min on 16 vCPUs (AMD EPYC).", "pydefect, finite-size charge corrections, 76 runs: 2 to 4 s each on 4 vCPUs, summing to 3.2 min.", "Its runs, timed or not, include those on the perfect crystal, and any on an element, but not those behind its hull of competing phases."]}}